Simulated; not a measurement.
{"formula": "C12H14BrNO2", "space_group": "P2_1", "property": "electric field gradients and quadrupole couplings", "method": {"name": "r²SCAN+rVV10", "program": "dft", "known_error": "In our tests on 74 crystals, 83 quadrupole couplings of various elements lay typically 10% from the measured ones, and within 25% four times in five, though small ones can be far off."}, "notes": ["The gradients are for atoms at rest. Vzz is the tensor's principal value of largest size. A coupling is the size of eQVzz/h, for the isotope's tabulated quadrupole moment Q (Stone, IAEA, INDC(NDS)-0833, 2021). A site's number counts its element's sites in the structure's order.", "Our tests had no ²H, and no ¹⁴N in a molecule. Where water or a CH₃, NH₃ or NH₄ group turns, a measured coupling is an average, and can be far smaller.", "The remaining notes are on the crystal's structure and ground state.", "In a crystal of molecules, the gap in r²SCAN+rVV10 was typically 35 to 45% narrower than by G₀W₀ in our tests."], "caution": "Some of these results are doubtful; see the notes after them.", "values": {"sites": {"C1": {"Vzz_1e21_V_per_m2": 0.92, "asymmetry": 0.43}, "C2": {"Vzz_1e21_V_per_m2": -0.75, "asymmetry": 0.48}, "C3": {"Vzz_1e21_V_per_m2": 1.1, "asymmetry": 0.66}, "C4": {"Vzz_1e21_V_per_m2": -0.67, "asymmetry": 0.64}, "C5": {"Vzz_1e21_V_per_m2": 2.63, "asymmetry": 0.17}, "C6": {"Vzz_1e21_V_per_m2": 3.23, "asymmetry": 0.96}, "C7": {"Vzz_1e21_V_per_m2": 5.8, "asymmetry": 0.22}, "C8": {"Vzz_1e21_V_per_m2": 2.17, "asymmetry": 0.18}, "C9": {"Vzz_1e21_V_per_m2": 2.29, "asymmetry": 0.24}, "C10": {"Vzz_1e21_V_per_m2": 2.71, "asymmetry": 0.15}, "C11": {"Vzz_1e21_V_per_m2": -2.74, "asymmetry": 0.52}, "C12": {"Vzz_1e21_V_per_m2": 2.11, "asymmetry": 0.26}, "H1": {"Vzz_1e21_V_per_m2": 2.74, "asymmetry": 0.02, "isotope": "2H", "quadrupole_coupling_size_MHz": 0.19, "highest_NQR_line_MHz": 0.143}, "H2": {"Vzz_1e21_V_per_m2": 2.77, "asymmetry": 0.02, "isotope": "2H", "quadrupole_coupling_size_MHz": 0.191, "highest_NQR_line_MHz": 0.144}, "H3": {"Vzz_1e21_V_per_m2": 2.75, "asymmetry": 0.01, "isotope": "2H", "quadrupole_coupling_size_MHz": 0.19, "highest_NQR_line_MHz": 0.143}, "H4": {"Vzz_1e21_V_per_m2": 2.69, "asymmetry": 0.02, "isotope": "2H", "quadrupole_coupling_size_MHz": 0.186, "highest_NQR_line_MHz": 0.14}, "H5": {"Vzz_1e21_V_per_m2": 2.73, "asymmetry": 0.01, "isotope": "2H", "quadrupole_coupling_size_MHz": 0.189, "highest_NQR_line_MHz": 0.142}, "H6": {"Vzz_1e21_V_per_m2": 2.76, "asymmetry": 0.03, "isotope": "2H", "quadrupole_coupling_size_MHz": 0.19, "highest_NQR_line_MHz": 0.144}, "H7": {"Vzz_1e21_V_per_m2": 2.87, "asymmetry": 0.06, "isotope": "2H", "quadrupole_coupling_size_MHz": 0.198, "highest_NQR_line_MHz": 0.151}, "H8": {"Vzz_1e21_V_per_m2": 2.71, "asymmetry": 0.03, "isotope": "2H", "quadrupole_coupling_size_MHz": 0.187, "highest_NQR_line_MHz": 0.142}, "H9": {"Vzz_1e21_V_per_m2": 2.67, "asymmetry": 0.02, "isotope": "2H", "quadrupole_coupling_size_MHz": 0.184, "highest_NQR_line_MHz": 0.139}, "H10": {"Vzz_1e21_V_per_m2": 2.91, "asymmetry": 0.07, "isotope": "2H", "quadrupole_coupling_size_MHz": 0.201, "highest_NQR_line_MHz": 0.154}, "H11": {"Vzz_1e21_V_per_m2": 2.58, "asymmetry": 0.07, "isotope": "2H", "quadrupole_coupling_size_MHz": 0.179, "highest_NQR_line_MHz": 0.137}, "H12": {"Vzz_1e21_V_per_m2": 2.86, "asymmetry": 0.06, "isotope": "2H", "quadrupole_coupling_size_MHz": 0.198, "highest_NQR_line_MHz": 0.151}, "H13": {"Vzz_1e21_V_per_m2": 2.85, "asymmetry": 0.1, "isotope": "2H", "quadrupole_coupling_size_MHz": 0.197, "highest_NQR_line_MHz": 0.153}, "H14": {"Vzz_1e21_V_per_m2": 3.45, "asymmetry": 0.21, "isotope": "2H", "quadrupole_coupling_size_MHz": 0.238, "highest_NQR_line_MHz": 0.191}, "O1": {"Vzz_1e21_V_per_m2": -17.5, "asymmetry": 0.24, "isotope": "17O", "quadrupole_coupling_size_MHz": 10.8, "highest_NQR_line_MHz": 3.21}, "O2": {"Vzz_1e21_V_per_m2": 22.8, "asymmetry": 0.87, "isotope": "17O", "quadrupole_coupling_size_MHz": 14.1, "highest_NQR_line_MHz": 3.81}, "N": {"Vzz_1e21_V_per_m2": -14.8, "asymmetry": 0.6, "isotope": "14N", "quadrupole_coupling_size_MHz": 7.34, "highest_NQR_line_MHz": 6.6}, "Br": {"Vzz_1e21_V_per_m2": 74.0, "asymmetry": 0.07, "Vzz_axis": "towards a neighbouring C", "isotope": "79Br", "quadrupole_coupling_size_MHz": 552, "highest_NQR_line_MHz": 276}}}, "structure": {"cell": {"a": 7.764, "b": 5.576, "c": 13.234, "beta": 101.19}, "sites": [["C", "2a", 0.0125, 0, 0.3904], ["C", "2a", 0.034, 0.9825, 0.2787], ["C", "2a", 0.1623, 0.1718, 0.255], ["C", "2a", 0.1906, 0.968, 0.4635], ["C", "2a", 0.2523, 0.9265, 0.887], ["C", "2a", 0.2749, 0.7145, 0.9431], ["C", "2a", 0.3248, 0.1404, 0.4382], ["C", "2a", 0.3363, 0.956, 0.8045], ["C", "2a", 0.3432, 0.1416, 0.3265], ["C", "2a", 0.3803, 0.5331, 0.9175], ["C", "2a", 0.4445, 0.7753, 0.7772], ["C", "2a", 0.4648, 0.563, 0.835], ["H", "2a", 0.0426, 0.6756, 0.5968], ["H", "2a", 0.0804, 0.3663, 0.592], ["H", "2a", 0.0927, 0.5049, 0.7731], ["H", "2a", 0.0833, 0.8035, 0.2645], ["H", "2a", 0.1121, 0.3515, 0.2661], ["H", "2a", 0.1831, 0.9911, 0.5445], ["H", "2a", 0.171, 0.0688, 0.908], ["H", "2a", 0.1788, 0.1599, 0.175], ["H", "2a", 0.2398, 0.7863, 0.4545], ["H", "2a", 0.3201, 0.1221, 0.7613], ["H", "2a", 0.3906, 0.9607, 0.3144], ["H", "2a", 0.4, 0.3697, 0.9624], ["H", "2a", 0.4525, 0.9185, 0.1819], ["H", "2a", 0.4949, 0.6013, 0.385], ["O", "2a", 0.4124, 0.2694, 0.5031], ["O", "2a", 0.4251, 0.5478, 0.3191], ["N", "2a", 0.4787, 0.3064, 0.3092], ["Br", "2a", 0.1671, 0.6708, 0.0589]], "relaxed_in": "r²SCAN+rVV10", "starting_structure": "a measured one from the Crystallography Open Database"}, "ground_state": {"method": "r²SCAN+rVV10", "program": "dft", "energy_above_hull_meV_per_atom": 269, "magnetic_order": "none"}, "notes_on_the_results": {"notes": ["Among the atoms of Br, Vzz lies along 2 different directions.", "By Löwdin's projections, Br's p orbital along the axis of Vzz holds 1.21 electrons, and the two across it 1.94 each on average. These counts move charge from anions to cations, so they compare only between sites with like neighbours, and to about 0.03 electron. In our tests such counts followed large changes of a gradient, but not always those of about 10%.", "Where the asymmetry is near 1, Vzz's sign and axis say little."]}, "run_times": {"this_property": ["r²SCAN+rVV10 single point with electric field gradients (60 atoms, 72 k-points): 28 s on 16 vCPUs (Intel Xeon).", "r²SCAN+rVV10 single point (60 atoms, 72 k-points): 31 s on 16 vCPUs (AMD EPYC).", "Together these used 16 vCPU-minutes."]}}